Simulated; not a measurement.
{"formula": "KCrP2S7", "space_group": "C2", "property": "magnetocrystalline anisotropy and orbital moments", "method": {"name": "r²SCAN with spin–orbit coupling, in the projected form, by second variation", "program": "dft", "known_error": "On insulators with first-row d³ or high-spin d⁵ ions in our tests, it missed the measured anisotropy by up to 0.35 meV per magnetic atom. On eight of those in the DFT code, second variation missed by up to 0.13 meV, which was half of that crystal's measured value, and gave the wrong sign for one with a tiny anisotropy. r²SCAN has no unique form for spins that can tilt. On 60 random magnets with small cells, in the DFT code but with older PAW data and coarser k-meshes, the spin–orbit part in its multicollinear form, which we trust less, differed from the projected form's by a median of 21%, and had the other sign for 6. In the projected form, second variation came within 10% of self-consistent runs for 56 of the 58 of those that had both."}, "notes": ["The anisotropy is for 0 K, and includes the dipolar energy. We haven't tested the orbital moments against measurements.", "The remaining notes are on the crystal's structure and ground state.", "r²SCAN can choose the wrong magnetic order, or give one to a crystal that really has none."], "caution": "Some of these results are doubtful; see the notes after them.", "values": {"anisotropy_constant_MJ_per_m3": 0.0054, "anisotropy_energy_meV_per_magnetic_atom": 0.0089, "easy_axis": "[1 0 0.77]", "hard_axis": "[−0.36 0 1]", "direction_is_clear_of_the_known_error": false, "orbital_moments_μB": {"spins along [1 0 0.77]": {"Cr": -0.017}, "spins along b": {"Cr": -0.017}}}, "structure": {"cell": {"a": 8.581, "b": 9.698, "c": 6.406, "beta": 97.12}, "sites": [["K", "2a", 0, 0, 0], ["Cr", "2b", 0, 0.3949, 0.5], ["P", "4c", 0.2028, 0.7406, 0.5777], ["S", "2b", 0, 0.8685, 0.5], ["S", "4c", 0.1476, 0.5666, 0.7236], ["S", "4c", 0.1629, 0.3664, 0.2215], ["S", "4c", 0.1794, 0.2249, 0.6754]], "relaxed_in": "r²SCAN", "starting_structure": "a measured one from the Crystallography Open Database"}, "ground_state": {"method": "r²SCAN", "program": "dft", "energy_above_hull_meV_per_atom": 0, "magnetic_order": "antiferromagnetic"}, "notes_on_the_results": {"notes": ["In the calculated order, spins are parallel out to 6.41 Å, and opposed in all of the Cr–Cr pairs at 6.47 Å and in none at 8.58 Å. The real crystal's pattern can be another.", "Spin–orbit coupling is added to the collinear state by second variation. In r²SCAN the spin moments within atomic spheres are Cr ±2.71 μB. Without spin–orbit coupling, and on a rough k-mesh, the gap is about 2.2 eV.", "The easiest direction comes out as [1 0 0.77]. Spins along b cost 0.0089 meV per magnetic atom more, and along [−0.36 0 1], the hardest, 0.0114. The barrier between the first two is K = 0.0054 MJ/m³. K is less than semilocal functionals usually miss by in an insulator, so which direction is easier isn't settled.", "In meV per magnetic atom, the energy along b less that along [1 0 0.77] is made of +0.0052 from spin–orbit coupling in second variation and +0.0037 from the dipolar fields between the atoms (without a sample's shape). Half the change in each element's spin–orbit energy is K +0.0000, Cr +0.0020, P +0.0002, S +0.0031. That splits what two elements cause together equally between them, and would add up to the first part if second order were exact.", "Orbital moments are means over a site's atoms, projected on orthogonalised (Löwdin) atomic orbitals, in second variation, and positive where parallel to the atom's spin.", "The dipolar part is summed over the spin density of the run without spin–orbit coupling. It leaves out each atom's field on itself, taking an atom to be all the points that lie nearest to it. With touching spheres as the atoms, it would be +0.0032 meV per magnetic atom, in place of +0.0037.", "In its projected form, r²SCAN sees the spin density only along the direction that is being tested, so a tilt of the spins away from that direction has no exchange field.", "The finest k-mesh has 160 points, with a smearing of 0.05 eV. The directions are compared by their free energies at that smearing. The PAW data and the cutoff, of 528 eV, are the defaults of the DFT code.", "The remaining notes are on the crystal's structure and ground state.", "Without a U, the gap in r²SCAN of a compound with moments on an open d shell can be several times too narrow."]}, "run_times": {"this_property": ["r²SCAN single point (22 atoms, 20 k-points, spin-polarised): 19 s on 4 vCPUs (Intel Xeon).", "NumPy and SciPy, dipolar sum over the spin density: 15 s on 4 vCPUs (Intel Xeon).", "r²SCAN single point with force-theorem magnetic anisotropy, continued from the converged state, 2 runs (22 atoms, 20 k-points, spin-polarised): 70 s and 4.5 min (160-point k-mesh for the non-self-consistent bands) on 4 vCPUs (Intel Xeon).", "Together these used 25 vCPU-minutes."]}}